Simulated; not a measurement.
{"formula": "Na2TlSn2Cl7", "space_group": "Imm2", "property": "band gap", "method": {"name": "HSE06, without phonons or spin–orbit coupling, but for the values that name the coupling", "program": "dft", "known_error": "In our tests on 31 oxides and halides of Zn, Cd, Ga, In, Ge, Sn or Sb, HSE06's gap was nearly always narrower than the measured one, by 0.55 eV on average."}, "notes": ["The change that spin–orbit coupling makes to the gap is from HSE06 made self-consistent with it.", "If this is a halide perovskite, its gap with the coupling is far too narrow: in our tests by 0.5 eV with germanium, and in static cubic cells by 1.1 to 2.1 with tin and 1.5 with lead.", "Coordinates of k are in the reciprocal axes of the conventional cell."], "structure": {"cell": {"a": 5.582, "b": 22.21, "c": 5.678}, "sites": [["Na", "4d", 0, 0.2487, 0], ["Tl", "2a", 0, 0, 0.3484], ["Sn", "4d", 0, 0.3772, 0.4904], ["Cl", "2b", 0, 0.5, 0.5647], ["Cl", "4d", 0, 0.119, 0.0136], ["Cl", "4d", 0, 0.2505, 0.5014], ["Cl", "4d", 0, 0.3739, 0.9417]], "relaxed_in": "r²SCAN+rVV10", "starting_structure": "a calculated one from the Alexandria database"}, "values": {"band_gap_eV": 2.48, "gap_type": "direct", "valence_top_at": "zone-boundary point k = (0.5, 0.5, 0.5)", "conduction_bottom_at": "zone-boundary point k = (0.5, 0.5, 0.5)", "least_direct_gap_eV": 2.48, "band_gap_with_spin_orbit_eV": 2.35, "least_direct_gap_with_spin_orbit_eV": 2.35}, "ground_state": {"method": "r²SCAN+rVV10", "program": "dft", "energy_above_hull_meV_per_atom": 67, "band_gap_eV": 2.09, "band_gap_with_spin_orbit_eV": 1.96, "magnetic_order": "none"}, "run_times": {"this_property": ["HSE06 single point with band energies, 2 runs (12 atoms): 14 s (9 k-points, bands at 2 k-points) and 22 s (25 k-points, bands at 5 k-points) on 16 vCPUs (Intel Xeon).", "HSE06+SOC single point with band energies (12 atoms, 9 k-points, bands at 2 k-points): 1.9 min on 16 vCPUs (Intel Xeon).", "Together these used 39 vCPU-minutes."]}}